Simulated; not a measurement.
{"formula": "Lu2CuO4", "space_group": "I4/mmm", "property": "lattice thermal conductivity", "of": {"temperature_K": 300}, "method": {"name": "harmonic phonons by finite displacements in r²SCAN", "program": "Our DFT code for the forces and phonopy 4.13 for the interpolation, with our own scripts for the force constants and sums", "known_error": "In our tests of r²SCAN, 11 of 136 crystals with a measured structure had an imaginary mode, and in 7 crystals whose lowest mode was at 20i to 73i cm⁻¹, VASP's lay within 9 cm⁻¹ of it."}, "notes": ["Its magnetic state has less symmetry than its space group, as has any distortion that comes with it, which can split modes, and where it makes two kinds of one named point, the softer is listed.", "Wavevectors q are in the reciprocal axes of the conventional cell.", "The remaining notes are on the crystal's structure and ground state.", "r²SCAN can choose the wrong magnetic order, or give one to a crystal that really has none."], "caution": "The crystal's structure or ground state is in some doubt; see the notes after the results.", "values": {"conductivity_W_per_m_K": null}, "structure": {"cell": {"a": 3.799, "c": 11.359}, "sites": [["Lu", "4e", 0, 0, 0.3481], ["Cu", "2a", 0, 0, 0], ["O", "4c", 0, 0.5, 0], ["O", "4d", 0, 0.5, 0.25]], "relaxed_in": "r²SCAN", "starting_structure": "a calculated one from the Alexandria database"}, "ground_state": {"method": "r²SCAN", "program": "our DFT code", "energy_above_hull_meV_per_atom": 78, "magnetic_order": "antiferromagnetic"}, "notes_on_the_results": {"notes": ["No conductivity was calculated, since the Boltzmann equation needs every phonon to be real.", "There are imaginary modes at 2 of the 5 wavevectors that were calculated. The lowest calculated mode is 230i cm⁻¹ at q = (1/2, 1/2, 0). It has 100% of its kinetic energy on O, and moves the atoms mostly perpendicular to c. O moves furthest. So the crystal would distort at 0 K, unless zero-point motion prevents it. Heat can make such a structure stable, which harmonic phonons can't show.", "The remaining notes are on the crystal's structure and ground state.", "Without a U, the gap in r²SCAN of a compound with moments on an open d shell can be several times too narrow."]}, "run_times": {"this_property": ["Our DFT code, r²SCAN single point, 36 runs (spin-polarised): from 18 s (14 atoms, 384 k-points) to 2.1 min (28 atoms, 192 k-points) on 16 vCPUs (AMD EPYC), summing to 42 min.", "Our DFT code, PBEsol+U single point, 5 runs (14 atoms, spin-polarised): from 8 s (36 k-points, light settings) to 24 s (256 k-points) on 4 vCPUs (AMD EPYC), summing to 65 s.", "Our DFT code, PBEsol+U search for the lowest filling of the orbitals, 2 runs (14 atoms, 3×3×3 k-mesh, spin-polarised, light settings): 6 to 10 s each on 4 vCPUs (AMD EPYC).", "Our DFT code, PBEsol+U relaxation (14 atoms, 128 k-points, spin-polarised, 5 steps): 15 s on 16 vCPUs (AMD EPYC).", "Our DFT code, PBEsol+U single point with band energies (14 atoms, 256 k-points, bands at 148 k-points, spin-polarised): 20 s on 16 vCPUs (AMD EPYC).", "Our DFT code, PBEsol+U single point with band energies, 3 runs (14 atoms, 256 k-points, spin-polarised): from 28 s (bands at 25 k-points) to 30 s (bands at 27 k-points) on 4 vCPUs (AMD EPYC), summing to 87 s.", "Our DFT code, PBEsol+U DFPT permittivity and Born charges with their ground state (14 atoms, 128 k-points, 512-point k-mesh for the field's response in a reduced basis, spin-polarised): 5.3 min on 16 vCPUs (AMD EPYC).", "phonopy, phonon spectrum and thermal properties from given force constants (7 atoms): 3 s on 4 vCPUs (AMD EPYC).", "phonopy, phonon density of states from given force constants (7 atoms): 2 s on 4 vCPUs (AMD EPYC).", "Together these used 13 vCPU-hours."]}}